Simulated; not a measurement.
{"formula": "La3CTe", "space_group": "Pnma", "property": "Bader charges", "method": {"name": "r²SCAN+rVV10, with Bader's analysis of the density", "program": "our DFT code", "known_error": "In our tests on over 100 crystals, our DFT code's and VASP's mean charges of an element differed by 0.01 e in the median, and by about 0.3 e at most, in perchlorates, where our DFT code's match a calculation with all the electrons."}, "notes": ["Sites are numbered by element in the order of the structure's list, and are given only where an element's atoms differ by 0.05 e or more.", "A Bader charge is not an oxidation state: in a salt it's usually smaller, and in an alloy it also counts how the atoms share the space.", "Our own script averages the atoms' charges, and gives any maximum of the density on a bond between two like atoms of a non-metal or metalloid to those atoms.", "Electrons between the atoms, as in an electride, count as an atom's unless the density has a maximum there.", "The values leave out spin–orbit coupling.", "The remaining notes are on the crystal's structure and ground state.", "r²SCAN+rVV10 can give a metal moments that are too large, or that the real one lacks, and can choose the wrong order."], "values": {"mean_charges_e": {"La": 1.17, "C": -2.03, "Te": -1.47}, "charges_of_unlike_sites_e": {"La1": 1.19, "La2": 1.12, "La3": 1.18}, "mean_basin_volumes_Å3": {"La": 26.4, "C": 19.4, "Te": 39.7}}, "structure": {"cell": {"a": 8.932, "b": 4.102, "c": 15.114}, "sites": [["La", "4c", 0.025, 0.25, 0.1004], ["La", "4c", 0.1803, 0.25, 0.5049], ["La", "4c", 0.2877, 0.25, 0.7977], ["C", "4c", 0.1645, 0.25, 0.9438], ["Te", "4c", 0.4212, 0.25, 0.1738]], "relaxed_in": "r²SCAN+rVV10", "starting_structure": "a calculated one from the Alexandria database"}, "ground_state": {"method": "r²SCAN+rVV10", "program": "our DFT code", "energy_above_hull_meV_per_atom": 0, "magnetic_order": "ferromagnetic", "kind_of_order_is_decided_in_this_method": false}, "run_times": {"this_property": ["Our DFT code, r²SCAN+rVV10 single point with Bader charges (20 atoms, 180 k-points, spin-polarised): 3.4 min on 16 vCPUs (Intel Xeon)."]}}